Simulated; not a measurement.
{"formula": "V2WMo", "space_group": "Fm-3m", "property": "orbital make-up of the electronic states", "method": {"name": "r²SCAN, with Löwdin's projections of the states", "program": "our DFT code", "known_error": "In our tests on 61 crystals, our DFT code and VASP agreed within 0.05 eV on a centre and 1 point on a share nine times in ten, but another choice of orbitals often changes a share by 10 to 60% of itself, and typically moves a centre by 0.1 eV, or by 0.3 for an early metal's d and 0.7 for a metal's p."}, "notes": ["Our DFT code projects the states on free atoms' orbitals, made orthogonal by Löwdin's method, and our own script averages over energy, so counts and shares are approximate.", "A shell's centre is the mean energy of the middle 80% of its filled states, over all its element's atoms, and its marks are the means around their 10% and 90% points. Its count includes its share of the bonds, so a formally empty shell has one too.", "Energies are from the Fermi level, and states are counted down to −17 eV. A shell may have gaps between its marks, so its centre is a mean and needn't be a level. Weight in a distant band can pull a mark far out, and the centre too.", "Densities of states are of both spins, and are converged to about 5%, except beside narrow peaks and in dips. Those at the Fermi level are averaged over about 0.1 eV, so beside a steep edge they take in its tail.", "The rest of the states lies in shells that aren't named, such as most elements' outer s, or in no orbital, as between the atoms. Most metals' empty p shells aren't projected on, so their neighbours' counts and shares take in part of that weight.", "These states are calculated without spin–orbit coupling, which would split W 5d."], "structure": {"cell": {"a": 6.123}, "sites": [["V", "8c", 0.25, 0.25, 0.25], ["W", "4a", 0, 0, 0], ["Mo", "4b", 0.5, 0.5, 0.5]], "relaxed_in": "r²SCAN", "starting_structure": "a calculated one from the Materials Project"}, "values": {"filled_shells": {"V 3d": {"electrons_per_atom": 3.9, "centre_eV": -1.58, "lower_mark_eV": -3.5, "upper_mark_eV": -0.3}, "W 5d": {"electrons_per_atom": 5.1, "centre_eV": -2.11, "lower_mark_eV": -3.8, "upper_mark_eV": -0.5}, "Mo 4d": {"electrons_per_atom": 5.4, "centre_eV": -2.15, "lower_mark_eV": -4.0, "upper_mark_eV": -0.5}}, "states_at_the_fermi_level_per_eV_per_atom": 0.72, "mean_states_per_eV_per_atom_in_ranges_from_the_fermi_level": {"−1.5 to 0 eV": 1.41, "−0.3 to 0 eV": 1.15, "0 to 0.3 eV": 0.52, "0 to 1.5 eV": 0.51}, "shares_at_the_fermi_level_percent": {"V 3d": 47, "Mo 4d": 18, "W 5d": 18, "the rest": 18}, "states_at_the_fermi_level_per_eV_per_atom_of_its_element": {"V 3d": 0.67, "W 5d": 0.51, "Mo 4d": 0.52}}, "ground_state": {"method": "r²SCAN", "program": "our DFT code", "energy_above_hull_meV_per_atom": 10, "magnetic_order": "none"}, "notes_on_the_results": {"notes": ["Within 1.5 eV of the Fermi level the density of states, per eV and atom and averaged over about 0.1 eV, is highest (1.83) at −0.50 eV. It stays above half of that from −2.58 to −0.08 eV, which reaches beyond those 1.5 eV. Within 1.5 eV of the Fermi level it is lowest (0.40) at +0.75 eV."]}, "run_times": {"this_property": ["Our DFT code, r²SCAN single point with density of states (4 atoms, 10×10×10 k-mesh, 19×19×19 k-mesh for the density of states): 11 s on 4 vCPUs (AMD EPYC)."]}}